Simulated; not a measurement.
{"formula": "FeCoP", "space_group": "P-62m", "property": "optical response and colour of a metal", "method": {"name": "r²SCAN", "program": "dft", "known_error": "In our tests on 21 metals, its reflectance near 633 nm missed the measured one by 4 percentage points in the median, but by 19 to 28 in copper, TiN and AuAl₂, and in an earlier test by 38 in VN."}, "notes": ["The spectrum is that of independent particles, without local fields or spin–orbit coupling. The free electrons' damping isn't calculated, but taken as 0.1 eV. The transitions between bands are smeared by 0.1 eV, and their lifetimes, which would smooth peaks and dips, are left out.", "A reflectance is a flat surface's at normal incidence, and the colour is that of its mirror reflection in daylight. They and ε are means over polarisations. The film is free-standing and has that mean ε, and the sunlight is AM1.5G. The sphere is far smaller than the wavelength, and a value for a range is a mean over photon energy.", "These are the figures of the magnetic order that is given, and can change much with that order. The plasma energy and colour can be far off if the moments are false.", "The lowest plasmon is taken as the first energy at which ε₁ rises through zero with an ε₂ under 2, or under 5 if that zero is sharp. The strongest peak of energy loss can lie far higher. Over 8 eV ε₁ often grazes zero, so the plasmon can be many eV wide, and another zero could have counted. Its energy hasn't been tested against measurement.", "The remaining notes are on the crystal's structure and ground state.", "r²SCAN puts the magnetic metals Cr, Fe and Co too low in energy beside many of their compounds, so one that has been made can seem unstable, most of all where that element is among its competing phases.", "r²SCAN can give a metal moments that are too large, or that the real one lacks, and can choose the wrong order."], "caution": "The crystal's structure or ground state is in some doubt; see the notes after the results.", "structure": {"cell": {"a": 5.68, "c": 3.444}, "sites": [["Fe", "3f", 0.2573, 0, 0], ["Co", "3g", 0.5976, 0, 0.5], ["P", "1b", 0, 0, 0.5], ["P", "2c", "1/3", "2/3", 0]], "relaxed_in": "r²SCAN", "starting_structure": "a calculated one from the Open Quantum Materials Database"}, "values": {"unscreened_plasma_energy_of_free_electrons_eV": 1.8, "least_unscreened_plasma_energy_over_polarisations_eV": 1.43, "polarisation_of_plasmon_and_onset": "across c", "lowest_plasmon_eV": 23.84, "interband_onset_eV": null, "reflectance_percent": {"450 nm": 50, "550 nm": 52, "633 nm": 58, "650 nm": 59}, "permittivity_at_633_nm": {"ε1": -0.2, "ε2": 27}, "interband_ε2": {"0.5 eV": 10, "0.75 eV": 23, "1 eV": 37, "1.25 eV": 48, "1.5 eV": 34, "2 eV": 25, "3 eV": 17, "5 eV": 8.1}, "plasmonic_quality_−ε1/ε2_at_633_nm": 0.01, "colour_CIELAB": {"L*": 78, "a*": 4, "b*": 3, "C*": 5}, "sunlight_absorbed_by_an_opaque_piece_percent": 44, "daylight_through_a_10_nm_film_percent": 21, "width_of_hyperbolic_range_eV": 0.0, "absorption_of_a_small_sphere_in_water_um2_per_um3": {"400 to 700 nm": 12, "700 to 1350 nm": 3.0}, "mean_interband_ε2_from_800_to_2500_nm": 33}, "ground_state": {"method": "r²SCAN", "program": "dft", "energy_above_hull_meV_per_atom": 126, "magnetic_order": "ferromagnetic"}, "notes_on_the_results": {"notes": ["The free electrons' plasma energy is 1.80 eV (2.0 across c and 1.4 along c). The plasmon is given for light polarised across c, where the crystal conducts best. That polarisation's ε₁ first rises through zero at 0.28 eV, but with an ε₂ of 16 that is too damped to count as a plasmon. The lowest zero that is sharp, or has little loss, is the plasmon at 23.84 eV.", "Up to 8 eV, the mean ε₂ of the transitions between bands has a local peak of 49 at 1.2 eV. For light polarised across c, the ε₂ of the transitions between bands is already over 1 at 0.3 eV, the lowest energy that is looked at, so no onset is given. A clear window, in which it stays under 1 just above the plasmon, is looked for only where the plasmon lies under 5 eV.", "At 633 nm, by axis, ε is 0.32 + 31i across c and −1.2 + 20i along c. Depending on the polarisation, it reflects 60% across c and 55% along c, a contrast of 5 points.", "The absorption of a small sphere of it in water has no strong, clear peak between 0.5 and 5 eV, but rises to 51 μm² per μm³ by 5 eV. The sphere's plasmon needs ε₁ near −3.5 and a small ε₂.", "From 3.11 eV to 3.51 eV, ε₁ is negative for one polarisation and positive for another, and that is the widest of several such stretches. But to count as hyperbolic it has to be larger in size than ε₂ in both, and no such range is 0.05 eV wide. Within that stretch it comes nearest at 3.38 eV, where ε is −1.6 + 15i across c and 1.7 + 15i along c.", "The remaining notes are on the crystal's structure and ground state.", "The crystal lies 126 meV per atom above another structure of this formula, one from the Materials Project in space group Pnma."]}, "run_times": {"this_property": ["r²SCAN single point with independent-particle optics (9 atoms, 1,134 k-points, 63 empty bands, k·p interpolation between the k-points, spin-polarised): 78 min on 4 vCPUs (Intel Xeon)."]}}